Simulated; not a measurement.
{"formula": "Cu2InAlTe4", "space_group": "I-42m", "property": "surface energy and band edges", "of": {"face": "(1 1 0)", "terminations": ["half a plane of Te, with 2 Cu at 0.11 Å beneath it as cut", "half a plane of Te, with InAlTe2 at 2.05 Å beneath it as cut"]}, "method": {"name": "r²SCAN+rVV10 on a slab, with HSE06 for the band edges that are marked so", "program": "dft", "known_error": "We haven't tested such a face's values against measurement."}, "notes": ["The surface stress is rough: in our test on one face of a metal, it went from 0.8 to 1.9 N/m with the mesh and the thickness.", "The cut leaves half of one plane on each side, and a face that ends in a whole plane can have very different values.", "The cut breaks 5.7 Cu–Te (2.57 Å), 2.9 In–Te (2.81 Å) and 1.0 Al–Te (2.64 Å) bonds per nm², for the two new faces together.", "The slab's two sides differ, so its energy and stress are their means, and any pair of numbers is in the order of the terminations.", "The slab is bare and stoichiometric. A learned potential (PET-OMat) chose its cut and starting positions, from which r²SCAN+rVV10 relaxed it, with its middle held. A reconstruction may have been missed.", "The remaining notes are on the crystal's structure and ground state.", "r²SCAN+rVV10 puts Cu's and Ag's filled d levels too high, so such a compound's gap is typically 0.6 to 1.1 eV too narrow, and can close.", "With spin–orbit coupling a gap in r²SCAN+rVV10 is usually too narrow, so it needn't be nearer the real one than the gap without."], "caution": "Some of these results are doubtful; see the notes after them.", "structure": {"cell": {"a": 6.1, "c": 12.197}, "sites": [["Cu", "4d", 0, 0.5, 0.25], ["In", "2a", 0, 0, 0], ["Al", "2b", 0, 0, 0.5], ["Te", "8i", 0.2372, 0.2372, 0.3638]], "relaxed_in": "r²SCAN+rVV10", "starting_structure": "a calculated one from the Alexandria database", "slab": {"atoms": 80, "thickness_A": 21.6, "surface_cell": {"a": 7.47, "b": 14.31, "gamma": 100.0}}}, "values": {"mean_surface_energy_J_per_m2": 0.71, "ionisation_energy_eV": null, "electron_affinity_eV": null, "mean_tensile_surface_stress_averaged_over_directions_N_per_m": 0.7, "outer_atoms_move_out_from_slab_middle_A": [{"Te": 0.02}, {"Te": -0.1}]}, "ground_state": {"method": "r²SCAN+rVV10", "program": "dft", "energy_above_hull_meV_per_atom": 3, "magnetic_order": "none"}, "notes_on_the_results": {"notes": ["Once relaxed, the slab seems to have an electric field inside, which tilts its levels from one face to the other. So its levels are unreliable, and aren't given as values.", "Relaxing forms new Cu–In bonds of 2.70 Å.", "It moves Cu atoms by up to 1.3 Å, so the values are of a face that has rearranged, and may no longer end as it was cut.", "The slab has no gap, because its faces have states of their own or charge passes between them. Moments or a larger reconstruction could open a gap and lower the energy.", "The values leave out spin–orbit coupling, which takes the crystal's gap from 0.65 to 0.49 eV, and can move both band edges.", "Another cut of this face, which the learned potential puts about as low or lower, wasn't calculated to the end or failed a check."]}, "run_times": {"this_property": ["The learned potential PET-OMat, first guess at the structure, which DFT may not use (8 atoms): 8 s on 4 vCPUs (Intel Xeon).", "The learned potential PET-OMat, screening and relaxations of candidate slabs, 4 runs (at most 128 atoms): from 43 s (1 face) to 5.6 min (12 faces) on 16 vCPUs, summing to 8.4 min.", "r²SCAN+rVV10 relaxation in a fixed cell, 7 runs (cell with vacuum): from 43 s (24 atoms, 16 k-points, 4 steps) to 7.1 min (48 atoms, 15 k-points, 10 steps) on 16 vCPUs, summing to 23 min.", "r²SCAN+rVV10 single point, 23 runs: from 21 s (16 atoms, 64 k-points) to 13 min (80 atoms, 32 k-points, cell with vacuum) on 16 vCPUs, summing to 61 min.", "r²SCAN+rVV10 single point, 5 runs: from 20 s (8 atoms, 128 k-points) to 42 s (8 atoms, 150 k-points) on 4 vCPUs (Intel Xeon), summing to 2.7 min.", "r²SCAN+rVV10 single point with band energies, 2 runs (cell with vacuum): 23 s (32 atoms, 25 k-points, bands at 16 k-points) and 4.0 min (96 atoms, 9 k-points, bands at 14 k-points) on 16 vCPUs (AMD EPYC).", "r²SCAN+rVV10 single point with band energies (8 atoms, 75 k-points, bands at 1 k-point): 11 s on 4 vCPUs (Intel Xeon).", "HSE06 single point with band energies (8 atoms, 75 k-points, bands at 2 k-points): 12 s on 16 vCPUs (AMD EPYC).", "HSE06 single point, 3 runs (cell with vacuum): from 83 s (24 atoms, 9 k-points) to 18 min (48 atoms, 6 k-points) on 16 vCPUs (Intel Xeon), summing to 32 min.", "Together these used 35 vCPU-hours.", "These runs were for 6 cuts of its faces together."]}}